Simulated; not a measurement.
{"material": "amorphous La₂Si₂O₇", "defect": "Cu in place of Si", "method": "These results are calculated by density functional theory, in the hybrid HSE06 unless a key names another functional. The film is modelled by 6 periodic cells, with no surface, which were chosen from 8 for a low energy, a wide gap and few dangling bonds. First the learned potential PET-MAD-S 1.6 quenched them from the melt at about 70 K/ps, with springs to keep hot anions from pairing. r²SCAN then aged each by keeping whichever of over 100 local disturbances lowered it, and r²SCAN+rVV10 relaxed it to zero stress. Plain r²SCAN then relaxed its atoms once more. Each site is a random Si atom of a cell. The film only relaxes about the defect, and isn't melted or annealed with it, so an impurity that was there during growth may be bonded otherwise. Our plane-wave PAW DFT code relaxed each charge at fixed volume and spin, first in r²SCAN (500 eV) from distorted starts and from the neighbouring charges' structures, and then in HSE06 (450 eV) from the best of those, at Γ. Spin–orbit coupling and zero-point motion are left out. Charged cells have Kumagai and Oba's correction, and vertical levels that of Gake et al., both in our own code, with the film's dielectric constants from perturbation theory in r²SCAN, at Γ in one to three of its cells.", "known_error": "In our tests, mostly on vacancies, H and main-group guests in oxides and nitrides, a site's thermodynamic level in HSE06 moved by 0.05 eV in VASP at the same structures (root mean square), by 0.2 in a cell four times as large, and by 0.2 with 60% more starts, which moved a mean of six sites by 0.1. Most hardly moved, and a few by 1 eV or more. Those starts moved HSE06's vertical levels by 0.4 eV, and formation energies in both HSE06 and r²SCAN by 0.2, apart from two sites in Si₃N₄. Where we compared them, HSE06's gaps of such cells lay from about 1.5 eV under measured ones (SiO₂ and AlN) to about 1 over (Nb₂O₅), so whether a level near an edge is in a real film's gap isn't settled.", "check_against_measurements": "In HSE06, eleven vertical levels in amorphous oxides were 0.9 eV from measured absorption, photoemission and detrapping energies (root mean square), which misses our bar of 0.6, though an absorption also has the attraction that these leave out. The error in a change was 1.2 eV, against 2.1 for predicting none. HSE06's thermodynamic levels in two silicate glasses failed against redox potentials in melts: under 80% of pairs were in order, and changes were worse than predicting none. A melt compensates each charge and these cells don't, and the errors follow the defect's charge, by about 1 eV for each unit.", "definitions": "A level is the Fermi level at which two relaxed charges are equal in energy, whatever barrier lies between them. A vertical level keeps the atoms of its first charge, and has no attraction between electron and hole. Each method's edges are its own highest filled and lowest empty levels of the same cell with nothing added. They can be tail states, and they and the film's own traps can lie on the miscoordinated atoms that a fast quench leaves. U is the level at which a charge gains an electron less that at which it loses one. It is given only at sites where every carrier is on or beside the defect, and the spin on the Cu changes in both steps with no bond between anions made or broken, so its mean needn't be the difference of the mean levels. A carrier counts as spread if under about half of it lies in a sphere of 15 atoms' volume. So small a cell can't hold a shallow, hydrogen-like state. A state with no unpaired electron is spin-restricted. Each method has its own state of each charge, which is the lowest that it found, except that one with a spread carrier has to be 0.7 eV lower to count, and one with a carrier trapped elsewhere 0.5 eV. Charges that weren't tried can be lower, as the film itself can trap further carriers. A bond is any contact within 0.45 Å of the covalent radii's sum that no third atom bridges at over 80°. Formation energies have the Fermi level at the method's own valence edge, and exchange atoms with fcc Cu and Si. They leave out what the glass itself gained, where undoing the defect shows a gain. If the Cu held all the change, its formal valence would be the charge plus 4. An atom's spin or share is that in its Voronoi cell.", "charges_tried": ["0", "−1", "−2", "−3"], "site": "1 of 6", "place_angstrom": [7.11, 10.66, 6.96], "bonds_of_the_Si_that_was_there_in_r2scan": "O at 1.59, O at 1.62, O at 1.64, O at 1.65 Å", "the_host_cells_atoms_by_number_of_bonds_in_r2scan": {"La": {"6": 1, "7": 9, "8": 8, "9": 2}, "O": {"2": 4, "3": 41, "4": 25}, "Si": {"4": 20}}, "structure_before_relaxing_made_from_the_r2scan_host": {"lattice_angstrom": [[11.653, -0.298, -0.091], [-0.302, 11.568, 0.179], [-0.093, 0.178, 11.72]], "positions_angstrom": {"La1": [3.05, 7.36, 1.51], "La2": [6.47, 0.7, 4.07], "La3": [3.47, 11.09, 6.94], "La4": [6.36, 5.7, 11.92], "La5": [8.95, 8.42, 9.09], "La6": [4.01, 3.7, 6.88], "La7": [3.03, 3.12, 10.58], "La8": [7.84, 4.84, 3.77], "La9": [9.63, 1.43, 6.59], "La10": [5.71, 7.01, 6.27], "La11": [9.17, 8.69, 0.76], "La12": [8.57, 8.97, 4.64], "La13": [1.83, 1.69, 4.44], "La14": [5.5, 8.92, 10.52], "La15": [0.8, 5.25, 5.15], "La16": [1.0, 9.19, 10.08], "La17": [8.25, 2.03, 0.75], "La18": [0.55, 9.43, 4.1], "La19": [9.4, 4.16, 9.6], "La20": [11.39, 0.55, 10.9], "O21": [3.84, 5.47, 2.42], "O22": [8.76, 4.33, 6.16], "O23": [4.44, 1.96, 8.68], "O24": [2.73, 4.1, 4.5], "O25": [10.22, 10.45, 3.8], "O26": [8.05, 2.73, 8.0], "O27": [0.82, 5.03, 11.79], "O28": [10.61, 6.12, 10.33], "O29": [3.31, 9.56, 11.32], "O30": [4.71, 10.83, 9.09], "O31": [1.0, 10.98, 5.93], "O32": [3.72, 4.87, 9.14], "O33": [5.69, 11.17, 6.44], "O34": [7.97, -0.02, 8.05], "O35": [0.23, 3.85, 2.39], "O36": [10.78, 2.97, 7.98], "O37": [6.52, 0.99, 10.16], "O38": [7.56, 9.22, 2.39], "O39": [1.23, 7.6, 6.42], "O40": [7.45, 6.61, 2.19], "O41": [8.63, 6.14, 8.18], "O42": [8.06, 11.12, 5.7], "O43": [10.46, 9.49, 10.63], "O44": [6.14, 7.95, 4.11], "O45": [10.28, 7.98, 2.83], "O46": [1.17, 2.32, 9.37], "O47": [5.41, 7.98, 1.34], "O48": [3.39, 6.13, 6.46], "O49": [8.51, 0.49, 2.81], "O50": [10.4, 10.99, 7.6], "O51": [1.55, 3.96, 7.16], "O52": [1.65, 11.4, 3.25], "O53": [1.45, 2.31, 0.5], "O54": [10.66, 6.03, 1.2], "O55": [1.34, 11.13, 11.65], "O56": [3.66, 11.09, 1.59], "O57": [4.09, 11.18, 4.22], "O58": [7.81, 4.11, 11.17], "O59": [0.66, 1.55, 6.87], "O60": [7.17, 2.53, 5.49], "O61": [6.12, 1.41, 1.72], "O62": [10.69, 6.03, 6.61], "O63": [3.95, 0.71, 10.83], "O64": [10.16, -0.5, 1.01], "O65": [0.85, 6.93, 3.27], "O66": [4.82, 3.41, 0.33], "O67": [7.3, 9.07, 7.2], "O68": [8.18, 6.73, 5.61], "O69": [11.04, 1.25, 2.76], "O70": [9.22, 3.16, 2.77], "O71": [10.53, 2.89, 11.73], "O72": [5.28, 4.91, 4.62], "O73": [1.35, 10.97, 8.48], "O74": [6.67, 3.88, 2.0], "O75": [4.08, 6.75, 11.0], "O76": [11.21, 8.07, 8.29], "O77": [10.62, 8.46, 5.73], "O78": [5.19, 7.18, 8.74], "O79": [3.65, 8.7, 6.68], "O80": [7.6, 7.63, 10.94], "O81": [2.58, 7.3, 8.74], "O82": [3.49, 1.66, 5.88], "O83": [9.09, 1.1, 10.24], "O84": [4.41, 2.93, 3.01], "O85": [7.55, 10.25, 10.46], "O86": [6.26, 4.59, 7.09], "O87": [11.2, 2.86, 4.73], "O88": [2.76, 9.1, 3.09], "O89": [10.27, 5.47, 3.82], "O90": [0.98, 7.61, 11.83], "Si91": [9.04, 5.86, 6.67], "Si92": [5.41, 2.85, 1.72], "Si93": [0.38, 3.47, 0.78], "Si94": [0.31, 11.45, 7.35], "Si95": [5.01, 0.74, 9.56], "Si96": [6.53, 7.95, 2.53], "Si97": [10.01, -0.03, 2.56], "Si98": [7.39, 3.51, 6.77], "Si99": [7.89, 0.19, 9.69], "Si100": [11.33, 7.54, 6.81], "Si101": [3.9, 6.44, 9.42], "Si102": [0.68, 2.85, 7.93], "Si103": [2.75, 7.46, 7.09], "Si104": [-0.1, 6.41, 11.7], "Si105": [10.93, 6.48, 2.76], "Si106": [3.11, 10.69, 3.06], "Si107": [4.08, 4.46, 3.64], "Si108": [2.93, 11.05, 11.85], "Si109": [10.71, 2.8, 3.18], "Cu110": [7.11, 10.66, 6.96]}}, "gap_in_hse06_ev": 6.17, "gap_in_r2scan_ev": 4.92, "levels": [{"charges": "0/−1", "above_valence_edge_in_hse06_ev": 1.19, "below_conduction_edge_in_hse06_ev": 4.98, "above_valence_edge_in_r2scan_ev": 0.67, "notes_on_hse06": ["Here the spin changes on the atoms beside the Cu, and hardly on the Cu itself."]}, {"charges": "−1/−2", "above_valence_edge_in_hse06_ev": 1.92, "below_conduction_edge_in_hse06_ev": 4.25, "above_valence_edge_in_r2scan_ev": 1.64}, {"charges": "−2/−3", "above_valence_edge_in_hse06_ev": 3.76, "below_conduction_edge_in_hse06_ev": 2.4, "above_valence_edge_in_r2scan_ev": 2.98}], "vertical_levels": [{"from_charge": "0", "to_charge": "−1", "above_valence_edge_in_hse06_ev": 2.73, "below_conduction_edge_in_hse06_ev": 3.44}, {"from_charge": "−1", "to_charge": "−2", "above_valence_edge_in_hse06_ev": 3.41, "below_conduction_edge_in_hse06_ev": 2.76}, {"from_charge": "−2", "to_charge": "−1", "above_valence_edge_in_hse06_ev": 0.65, "below_conduction_edge_in_hse06_ev": 5.51}, {"from_charge": "−2", "to_charge": "−3", "above_valence_edge_in_hse06_ev": 5.18, "below_conduction_edge_in_hse06_ev": 0.98}, {"from_charge": "−3", "to_charge": "−2", "above_valence_edge_in_hse06_ev": 2.24, "below_conduction_edge_in_hse06_ev": 3.92}], "u_by_charge_in_hse06_ev": {"−2": 1.84}, "states_in_hse06": [{"charge": "0", "unpaired_electrons": 1, "carriers": "on or beside the defect", "lowest_of_the_charges_tried_at_fermi_levels": "below 1.19 eV", "formation_energy_in_r2scan_ev": 9.14, "bonds_of_the_added_Cu": "O at 1.74, O at 1.80, O at 1.86, O at 1.99, O at 2.31 Å", "atoms_with_most_spin": [{"atom": "O67", "spin": 0.82, "from_the_added_atom_angstrom": 2.3, "bonds": "Cu at 2.31, La at 2.53, La at 2.59, La at 2.67 Å"}], "other_minima": [{"uncorrected_energy_over_this_in_hse06_ev": 0.22, "unpaired_electrons": 3}, {"uncorrected_energy_over_this_in_hse06_ev": 0.27, "unpaired_electrons": 3}, {"uncorrected_energy_over_this_in_hse06_ev": 0.31, "unpaired_electrons": 1}, {"uncorrected_energy_over_this_in_hse06_ev": 0.47, "unpaired_electrons": 3}], "unpaired_electrons_tried_in_either_method": [1, 3], "starts": {"HSE06": 6, "r²SCAN": 21}, "largest_force_ev_per_angstrom": 0.04, "relaxed_positions_of_atoms_that_moved_over_0.15_angstrom": {"La3": [3.41, 11.03, 6.71], "La5": [9.17, 9.13, 8.75], "La12": [8.37, 9.11, 4.75], "La13": [2.12, 1.65, 4.16], "La14": [5.65, 8.79, 10.5], "La17": [8.35, 2.17, 0.78], "La19": [9.31, 4.41, 9.45], "La20": [11.49, 0.61, 11.15], "O22": [8.69, 4.45, 6.31], "O23": [4.61, 2.2, 8.71], "O25": [10.1, 10.45, 3.96], "O27": [1.02, 5.02, 12.04], "O28": [10.88, 5.84, 10.3], "O29": [3.41, 9.52, 11.08], "O30": [5.2, 11.18, 8.54], "O31": [1.02, 11.12, 5.77], "O33": [5.56, 10.82, 5.89], "O34": [8.3, -0.09, 8.27], "O35": [0.36, 3.76, 2.61], "O36": [10.73, 2.95, 8.14], "O37": [6.67, 1.08, 10.16], "O41": [8.63, 6.48, 8.15], "O42": [7.85, 11.32, 5.86], "O43": [10.51, 9.64, 10.56], "O50": [10.46, 10.8, 7.46], "O52": [1.46, 11.35, 2.93], "O53": [1.63, 2.31, 0.67], "O55": [1.48, 11.17, 11.39], "O56": [3.65, 11.05, 1.4], "O57": [3.77, 11.5, 4.01], "O59": [0.56, 1.53, 7.02], "O60": [7.15, 2.66, 5.39], "O63": [4.15, 0.57, 10.53], "O64": [10.26, -0.59, 1.15], "O67": [7.28, 8.89, 7.09], "O69": [11.04, 1.19, 2.91], "O71": [10.7, 2.85, 11.98], "O73": [1.44, 10.84, 8.28], "O80": [7.49, 7.61, 11.08], "O83": [9.2, 1.1, 10.5], "O85": [7.6, 10.28, 10.64], "O87": [11.07, 2.89, 4.86], "Si91": [8.97, 6.02, 6.67], "Si93": [0.54, 3.45, 0.98], "Si95": [5.26, 0.91, 9.36], "Si99": [8.03, 0.22, 9.87], "Si104": [0.04, 6.32, 11.73], "Si106": [2.97, 10.73, 2.83], "Si108": [3.06, 11.01, 11.6], "Cu110": [6.67, 11.12, 7.2]}}, {"charge": "−1", "unpaired_electrons": 0, "carriers": "on or beside the defect", "lowest_of_the_charges_tried_at_fermi_levels": "above 1.19 eV and below 1.92 eV", "formation_energy_in_r2scan_ev": 9.81, "correction_included_in_hse06_ev": 0.04, "bonds_of_the_added_Cu": "O at 1.77, O at 1.83, O at 1.85, O at 1.98 Å", "other_minima": [{"uncorrected_energy_over_this_in_hse06_ev": 0.11, "unpaired_electrons": 2}, {"uncorrected_energy_over_this_in_hse06_ev": 0.14, "unpaired_electrons": 0}], "unpaired_electrons_tried_in_either_method": [0, 2], "starts": {"HSE06": 4, "r²SCAN": 25}, "largest_force_ev_per_angstrom": 0.025, "relaxed_positions_of_atoms_that_moved_over_0.15_angstrom": {"La3": [3.45, 11.12, 6.68], "La4": [6.24, 5.74, 12.04], "La5": [9.15, 9.18, 8.71], "La7": [3.11, 2.89, 10.53], "La9": [9.46, 1.24, 6.74], "La10": [5.8, 7.04, 6.46], "La11": [9.06, 8.64, 0.62], "La13": [1.77, 1.77, 4.33], "La14": [5.68, 8.77, 10.17], "La17": [8.21, 2.22, 0.82], "La18": [0.5, 9.53, 3.91], "La19": [9.39, 4.32, 9.61], "La20": [11.48, 0.6, 11.2], "O22": [8.78, 4.46, 6.28], "O25": [10.2, 10.67, 4.07], "O27": [0.96, 5.22, 11.98], "O28": [10.77, 6.06, 10.32], "O29": [3.43, 9.49, 11.09], "O30": [5.12, 10.89, 8.71], "O31": [1.06, 11.05, 5.74], "O32": [3.54, 4.74, 9.18], "O33": [5.58, 12.01, 6.5], "O34": [8.58, -0.05, 8.45], "O36": [10.68, 2.85, 8.06], "O37": [6.7, 1.04, 10.07], "O41": [8.68, 6.28, 8.28], "O42": [7.61, 10.76, 5.86], "O43": [10.53, 9.75, 10.52], "O47": [5.32, 7.88, 1.53], "O50": [10.45, 10.72, 7.33], "O51": [1.42, 3.9, 7.1], "O52": [1.76, 11.51, 3.1], "O55": [1.56, 11.23, 11.48], "O56": [3.77, 10.99, 1.46], "O59": [0.5, 1.48, 6.87], "O60": [7.42, 2.61, 5.38], "O63": [4.23, 0.53, 10.61], "O64": [10.44, -0.82, 1.23], "O67": [6.9, 8.96, 7.84], "O68": [8.22, 6.87, 5.73], "O69": [11.0, 1.3, 2.54], "O71": [10.62, 3.1, 11.71], "O73": [1.43, 10.92, 8.26], "O77": [10.75, 8.44, 5.62], "O78": [5.15, 6.88, 8.77], "O79": [3.72, 8.7, 6.82], "O80": [7.38, 7.6, 11.11], "O82": [3.33, 1.71, 5.83], "O83": [9.14, 1.05, 10.81], "O84": [4.25, 2.91, 2.97], "O85": [7.58, 10.25, 10.71], "O90": [0.93, 7.79, 11.84], "Si91": [9.07, 5.98, 6.78], "Si93": [0.45, 3.62, 0.79], "Si94": [0.34, 11.39, 7.17], "Si95": [5.27, 0.76, 9.34], "Si99": [8.09, 0.18, 9.96], "Si101": [3.81, 6.29, 9.48], "Si108": [3.14, 10.96, 11.67], "Cu110": [6.42, 10.66, 7.25]}}, {"charge": "−2", "unpaired_electrons": 1, "carriers": "on or beside the defect", "lowest_of_the_charges_tried_at_fermi_levels": "above 1.92 eV and below 3.76 eV", "formation_energy_in_r2scan_ev": 11.45, "correction_included_in_hse06_ev": 0.33, "bonds_of_the_added_Cu": "O at 1.82, O at 1.86, O at 1.95, O at 2.22 Å", "atoms_with_most_spin": [{"atom": "Cu110", "spin": 0.69}, {"atom": "O42", "spin": 0.14, "from_the_added_atom_angstrom": 1.9, "bonds": "Cu at 1.95, La at 2.34, La at 2.41, La at 2.41 Å"}], "other_minima": [{"uncorrected_energy_over_this_in_hse06_ev": 0.1, "unpaired_electrons": 1}], "unpaired_electrons_tried_in_either_method": [1], "starts": {"HSE06": 2, "r²SCAN": 23}, "largest_force_ev_per_angstrom": 0.014, "relaxed_positions_of_atoms_that_moved_over_0.15_angstrom": {"La5": [8.96, 8.89, 8.8], "La9": [9.36, 1.1, 6.78], "La13": [1.66, 1.71, 4.52], "La19": [9.33, 4.26, 9.48], "O22": [8.8, 4.36, 6.39], "O26": [7.9, 2.57, 7.94], "O27": [0.99, 4.98, 11.85], "O28": [10.8, 5.87, 10.26], "O33": [5.56, 11.93, 6.48], "O34": [8.26, -0.28, 8.38], "O36": [10.65, 2.78, 8.12], "O41": [8.66, 6.36, 8.17], "O42": [7.89, 11.14, 5.5], "O45": [10.32, 7.99, 2.68], "O49": [8.52, 0.51, 2.62], "O50": [10.39, 10.69, 7.53], "O51": [1.39, 3.86, 7.12], "O59": [0.45, 1.43, 6.9], "O60": [7.3, 2.71, 5.3], "O64": [10.35, -0.62, 1.08], "O67": [7.32, 8.81, 7.04], "O82": [3.27, 1.71, 5.96], "O83": [9.03, 1.1, 10.54], "O85": [7.44, 10.29, 10.84], "Si99": [7.9, 0.16, 9.9], "Si102": [0.55, 2.75, 7.94], "Si104": [0.01, 6.31, 11.66], "Cu110": [6.67, 10.55, 6.91]}}, {"charge": "−3", "unpaired_electrons": 0, "carriers": "on or beside the defect", "lowest_of_the_charges_tried_at_fermi_levels": "above 3.76 eV", "formation_energy_in_r2scan_ev": 14.42, "correction_included_in_hse06_ev": 0.84, "bonds_of_the_added_Cu": "O at 1.84, O at 1.84, O at 2.38 Å", "unpaired_electrons_tried_in_either_method": [0, 2], "starts": {"HSE06": 1, "r²SCAN": 16}, "largest_force_ev_per_angstrom": 0.012, "relaxed_positions_of_atoms_that_moved_over_0.15_angstrom": {"La3": [3.63, 11.09, 6.82], "La5": [8.9, 8.74, 8.85], "La9": [9.24, 0.93, 6.92], "La11": [9.06, 8.82, 0.71], "La12": [8.46, 9.08, 4.8], "La13": [1.66, 1.68, 4.61], "La19": [9.34, 4.2, 9.46], "O21": [3.75, 5.53, 2.52], "O22": [8.81, 4.32, 6.36], "O26": [7.85, 2.59, 7.95], "O27": [1.04, 4.89, 11.8], "O28": [10.85, 5.8, 10.22], "O33": [5.64, 11.86, 6.49], "O34": [8.21, -0.45, 8.56], "O36": [10.65, 2.71, 8.15], "O42": [8.12, 11.27, 5.41], "O45": [10.42, 7.96, 2.56], "O49": [8.55, 0.5, 2.54], "O50": [10.42, 10.65, 7.61], "O51": [1.38, 3.83, 7.12], "O54": [10.83, 5.85, 1.11], "O59": [0.48, 1.39, 6.91], "O60": [7.22, 2.73, 5.29], "O64": [10.42, -0.54, 1.03], "O67": [7.38, 8.67, 7.03], "O68": [8.23, 6.62, 5.51], "O80": [7.56, 7.74, 10.85], "O82": [3.31, 1.69, 6.0], "O83": [9.0, 1.13, 10.54], "O85": [7.3, 10.41, 11.14], "O87": [11.3, 2.99, 4.7], "O90": [1.07, 7.49, 11.71], "Si94": [0.29, 11.3, 7.34], "Si99": [7.84, 0.14, 10.02], "Si102": [0.55, 2.72, 7.94], "Si104": [0.07, 6.23, 11.62], "Si105": [11.01, 6.46, 2.63], "Cu110": [6.53, 10.3, 6.89]}}]}